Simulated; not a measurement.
{"formula": "TaAu5", "space_group": "C2/m", "property": "band gap", "method": {"name": "HSE06, without phonons or spin–orbit coupling", "program": "dft", "known_error": "In our tests HSE06 closed several narrow gaps, of up to 0.3 eV, and an optical one of 0.75 eV. A zero can also be false where the real crystal has a lower symmetry."}, "caution": "The crystal's structure or ground state is in some doubt; see the notes after the results.", "structure": {"cell": {"a": 12.309, "b": 2.862, "c": 6.222, "beta": 105.01}, "sites": [["Ta", "2a", 0, 0, 0], ["Au", "2c", 0, 0, 0.5], ["Au", "4i", 0.3346, 0, 0.6738], ["Au", "4i", 0.3396, 0, 0.161]], "relaxed_in": "r²SCAN", "starting_structure": "a calculated one from the Alexandria database"}, "values": {"band_gap_eV": 0.0, "band_gap_with_spin_orbit_eV": null}, "ground_state": {"method": "r²SCAN", "program": "dft", "energy_above_hull_meV_per_atom": 64, "band_gap_eV": 0.0, "band_gap_with_spin_orbit_eV": 0.0, "magnetic_order": "none"}, "notes_on_the_results": {"notes": ["HSE06 with spin–orbit coupling wasn't run, since so plain a metal would have no gap with it either.", "The remaining notes are on the crystal's structure and ground state.", "Another structure of this formula, one from Alexandria in space group P4/mmm, lies 60 meV per atom below the crystal."]}, "run_times": {"this_property": ["HSE06 single point with band energies (6 atoms, 200 k-points, bands at 8 k-points): 41 s on 16 vCPUs (Intel Xeon)."]}}